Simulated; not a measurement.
{"formula": "NaTaBr6", "space_group": "R-3", "property": "spin–orbit splittings at the band edges", "method": {"name": "r²SCAN with spin–orbit coupling", "program": "dft", "known_error": "In our tests on 11 semiconductors with no atom heavier than tellurium, r²SCAN's split-off energies were typically 5% under the measured ones (in Carrier and Wei, arXiv:cond-mat/0403409), while its gaps are usually too narrow, and its spin splittings have had only one test against measurement (Sakano et al., arXiv:1205.3005)."}, "notes": ["The bands, and so the gap, were made self-consistent with spin–orbit coupling, with no atom moved.", "The crystal has an inversion, which with time reversal keeps every level twofold, so no band's spins are split.", "Coordinates of k are in the reciprocal axes of the conventional cell.", "The remaining notes are on the crystal's structure and ground state.", "The gap of a halide in r²SCAN+rVV10 is typically 25 to 35% too narrow, by our tests.", "With spin–orbit coupling a gap in r²SCAN+rVV10 is usually too narrow, so it needn't be nearer the real one than the gap without."], "values": {"r²SCAN_gap_without_the_coupling_eV": 2.22, "r²SCAN_gap_with_the_coupling_eV": 2.04, "valence_top_at": "Γ", "conduction_bottom_at": "zone-boundary point k = (0.5, 0, 0.5)", "valence_spin_splitting_meV": 0, "valence_spin_splitting_coefficient_α_eV_Å": 0, "conduction_spin_splitting_meV": 0, "conduction_spin_splitting_coefficient_α_eV_Å": 0}, "structure": {"cell": {"a": 6.683, "c": 18.479}, "sites": [["Na", "3a", 0, 0, 0], ["Ta", "3b", 0, 0, 0.5], ["Br", "18f", 0.0246, 0.3206, 0.4222]], "relaxed_in": "r²SCAN+rVV10", "starting_structure": "a calculated one from the Alexandria database"}, "ground_state": {"method": "r²SCAN+rVV10", "program": "dft", "energy_above_hull_meV_per_atom": 23, "magnetic_order": "none"}, "notes_on_the_results": {"notes": ["Without the coupling, neither edge is a threefold level that lies clear of the other bands, so no split-off energy is given."]}, "run_times": {"this_property": ["r²SCAN single point, 2 runs (8 atoms): 9 s (50 k-points) and 15 s (196 k-points) on 4 vCPUs (Intel Xeon).", "r²SCAN single point with band energies, 3 runs (8 atoms, 50 k-points): from 9 s (bands at 15 k-points) to 12 s (bands at 26 k-points) on 4 vCPUs (Intel Xeon), summing to 32 s.", "r²SCAN+SOC single point with band energies (8 atoms, 50 k-points, with a search for the band edges over many further k-points): 7 s on 16 vCPUs (Intel Xeon).", "Together these used 5.6 vCPU-minutes."]}}